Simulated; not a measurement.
{"formula": "CrRhBr6", "space_group": "C2", "property": "relaxed structure and formation energy", "method": {"name": "r²SCAN+U+rVV10 (U = 1 eV on Cr)", "program": "dft", "known_error": "On oxides and halides with a U in our tests, it missed measured formation enthalpies by 0.03 eV per atom and volumes by 2% on average. Its competing phases and elements may have used any of our builds. Put on one zero, their energies agreed within 0.13 meV per atom in nine of ten, but about one magnetic run in fifty ended in another state."}, "notes": ["A learned potential took the relaxation's first steps, and DFT finished it. No distortion of lower symmetry was looked for, except any that an order of spins or orbitals brings, so the crystal may be unstable against one.", "The hull is built from a list of measured and predicted phases of these elements, in the same method. Most of those were relaxed by a learned potential and then loosely by DFT, which in a few left the potential's cell as it was.", "The energies of the metals with a U, and of O₂, F₂ and Cl₂, each have a shift that is fitted to measured formation enthalpies.", "A label such as Br1 counts that element's sites, in the structure's order.", "Through its 6 Br, Cr shares edges with 3 Rh. Through its 6 Br, Rh shares edges with 3 Cr.", "The formation energy is relative to Cr's fitted energy, fcc Rh and solid Br₂.", "Our list of phases has no other structure of this formula, so none was compared.", "In our tests on five chlorides and bromides, the gap in r²SCAN with a U was up to 1.5 eV too narrow.", "r²SCAN+U+rVV10 can choose the wrong magnetic order, or give one to a crystal that really has none."], "caution": "Some of these results are doubtful; see the notes after them.", "structure": {"cell": {"a": 6.304, "b": 10.911, "c": 6.426, "beta": 108.17}, "sites": [["Cr", "2a", 0, 0, 0], ["Rh", "2a", 0, 0.6668, 0], ["Br", "4c", 0.2237, 0.8322, 0.2357], ["Br", "4c", 0.253, 0.0089, 0.7668], ["Br", "4c", 0.2494, 0.659, 0.767]], "relaxed_in": "r²SCAN+U+rVV10 (U = 1 eV on Cr)", "before_relaxation": {"source": "a calculated one from the Open Quantum Materials Database", "space_group": "C2", "cell": {"a": 6.382, "b": 11.021, "c": 6.768, "beta": 108.47}, "sites": [["Cr", "2a", 0, 0, 0], ["Rh", "2a", 0, 0.667, 0], ["Br", "4c", 0.2198, 0.8331, 0.2235], ["Br", "4c", 0.2481, 0.0102, 0.7775], ["Br", "4c", 0.2483, 0.6559, 0.7776]]}}, "values": {"formation_energy_eV_per_atom": -0.775, "energy_above_hull_meV_per_atom": 4, "band_gap_eV": 1.58, "gap_is_direct": false, "least_direct_gap_eV": 1.7, "density_g_per_cm3": 5.02, "volume_Å3_per_atom": 26.25, "magnetic_order": "ferromagnetic", "kind_of_order_is_decided_in_this_method": false, "net_moment_μB_per_formula_unit": 3.0, "dimensions_of_bonding": 2, "is_polar": true, "nearest_neighbours_Å": {"Rh–Br": 2.49, "Cr–Br": 2.5}, "neighbours": {"Cr": "6 Br (2 at 2.50 and 4 at 2.51 Å) [CrBr₆ octahedron, angles 86 to 93°]", "Rh": "6 Br at 2.49 Å [RhBr₆ octahedron]", "Br1": "1 Rh at 2.49 Å and 1 Cr at 2.51 Å (Rh–Br–Cr 93°)", "Br2": "1 Rh at 2.49 Å and 1 Cr at 2.51 Å (Rh–Br–Cr 94°)", "Br3": "1 Rh at 2.49 Å and 1 Cr at 2.50 Å (Rh–Br–Cr 94°)"}, "shortest_distances_of_other_pairs_Å": {"Cr–Rh": 3.64}, "lowest_mixture_of_other_formulas": [{"formula": "CrBr3", "space_group": "R-3", "share_of_atoms": 0.5, "formation_energy_eV_per_atom": -0.996, "structure_is_from": "the Materials Project"}, {"formula": "RhBr3", "space_group": "C2/m", "share_of_atoms": 0.5, "formation_energy_eV_per_atom": -0.563, "structure_is_from": "the Materials Project"}], "energy_above_that_mixture_meV_per_atom": 4}, "notes_on_the_results": {"notes": ["The strongest bonds, judged by their lengths, form layers, and the shortest contact between those is Br–Br at 3.80 Å.", "The magnetic order is undecided, since the lowest states are too close to rank with confidence.", "The gap depends on the order: in r²SCAN+U+rVV10 and on the same k-points, another state, with opposed spins and no net moment, has a gap that is 0.13 eV wider.", "Occupations of the d shells' natural orbitals, out of 1 for each spin, with U = 1 eV on Cr: Cr, majority 0.99 × 3, 0.43 × 2 and minority 0.26 × 2, 0.07 × 3.", "The band gap is indirect, from the zone-boundary point k = (0, 1, 0) to a point near k = (0.18, 1, 0.34). Both edges of the gap belong to the majority spin. The least direct gap within one spin lies at the zone-boundary point k = (0, 1, 0). Here k is in the reciprocal axes of the conventional cell."]}, "run_times": {"relaxation_and_ground_state": ["The learned potential PET-OMat, first guess at the structure, which DFT may not use (8 atoms): 6 s on 4 vCPUs (AMD EPYC).", "r²SCAN+U+rVV10 single point, 7 runs: from 6 s (8 atoms, 45 k-points, spin-polarised, light settings) to 16 s (8 atoms, 48 k-points, spin-polarised, light settings) on 4 vCPUs, summing to 77 s.", "r²SCAN+U+rVV10 single point, 5 runs (spin-polarised, light settings): from 6 s (16 atoms, 30 k-points) to 38 s (32 atoms, 16 k-points) on 16 vCPUs, summing to 84 s.", "r²SCAN+U+rVV10 relaxation, 6 runs (spin-polarised): from 4 s (8 atoms, 45 k-points, 2 steps) to 2.5 min (32 atoms, 72 k-points, 2 steps) on 16 vCPUs, summing to 3.8 min.", "r²SCAN+U+rVV10 single point with band energies, 3 runs (8 atoms, 288 k-points, spin-polarised): from 9 s (bands at 11 k-points) to 33 s (bands at 32 k-points) on 16 vCPUs, summing to 55 s.", "Together these used 1.7 vCPU-hours."]}}